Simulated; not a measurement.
{"formula": "Ta2N", "space_group": "P-31m", "property": "dilute substitutional solute", "of": {"solute": "Se"}, "method": {"name": "r²SCAN supercell, relaxed in a fixed cell and corrected for its strain", "program": "dft", "known_error": "In pure non-magnetic metals, plain r²SCAN missed 22 measured heats of solution by 0.13 eV on average and up to 0.5, 32 changes of volume by 0.6 Å³ and up to 3.8, with transition metals' the worst, and 18 bindings with a vacancy by 0.07 eV and up to 0.2, and all three heats at saturation were 0.3 to 0.7 eV too high; no compound was checked."}, "notes": ["One atom of Se took the place of one of Ta or N in a supercell of 72 atoms that repeats every 9.9 Å, and the atoms were relaxed in the fixed cell. Each of three unlike sites was calculated.", "No site between the atoms was calculated. Each relaxation kept its starting symmetry, so a lower form with less would have been missed. Zero-point motion and the entropy of vibrations are left out.", "An element's sites are numbered in the order in which the structure lists them.", "The values leave out spin–orbit coupling."], "structure": {"cell": {"a": 5.292, "c": 4.928}, "sites": [["Ta", "6k", 0.3333, 0, 0.2466], ["N", "1a", 0, 0, 0], ["N", "2d", "1/3", "2/3", 0.5]], "relaxed_in": "r²SCAN", "starting_structure": "a calculated one from the Materials Project"}, "values": {"replaces": "Ta", "heat_of_solution_from_its_element_eV": 2.8, "chemical_potential_of_the_replaced_atom_for_that_heat_from_its_element_eV": -0.39, "heat_of_solution_at_saturation_eV": 4.02, "change_of_volume_Å3_per_solute_atom": 5.3}, "ground_state": {"method": "r²SCAN", "program": "dft", "energy_above_hull_meV_per_atom": 0, "magnetic_order": "none"}, "notes_on_the_results": {"notes": ["Its heat of solution on Ta is 2.80 eV, counted from trigonal Se (space group P3_121). That is for the growth of the host that favours the solute most, with a chemical potential, counted from the element at 0 K, of −0.39 eV for Ta, in equilibrium with solid TaN from the Materials Project. It would be 2.90 eV on N2 and 3.80 eV on N1, in the growth that favours each. At saturation the heat on Ta is 4.02 eV, with chemical potentials, counted from the elements at 0 K, of −1.22 eV for Se and −0.39 eV for Ta, in equilibrium with solid TaN from the Materials Project and solid TaSe₂ from the Materials Project. The higher that is, the less dissolves.", "Relaxing moves the nearest atoms: 3 N by 0.19 Å outwards on average. By the cell's stress and the host's bulk modulus, each atom of Se would swell the crystal by 5.3 Å³, or 40% of a mean atom's volume. For the fixed cell's strain, 0.02 eV has been taken off its energy there. No moment was put on the solute."]}, "run_times": {"this_property": ["Choice of a supercell: 2 s on 16 vCPUs (Intel Xeon).", "r²SCAN single point, 3 runs (9 atoms, 1,200 k-points): 18 to 19 s each on 4 vCPUs (AMD EPYC), summing to 55 s.", "r²SCAN single point, 6 runs (72 atoms): from 30 s (3×3×3 k-mesh, spin-polarised) to 2.7 min (150 k-points) on 16 vCPUs, summing to 9.8 min.", "r²SCAN relaxation in a fixed cell, 6 runs (72 atoms, 3×3×3 k-mesh): from 28 s (4 steps) to 1.9 min (8 steps) on 16 vCPUs (AMD EPYC), summing to 6.9 min.", "Together these used 4.5 vCPU-hours.", "Its runs, timed or not, include those on the perfect crystal, but not any shared ones behind its elements' energies and its competing phases."]}}